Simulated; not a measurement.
{"formula": "TlPuO(AsO4)", "space_group": "C2/c", "property": "magnetic ground state among collinear orders", "method": {"name": "r²SCAN+U (U = 1 eV on Pu)", "program": "dft", "known_error": "Our tests don't give its error for the magnetic order of a compound of Np or Pu, and it can choose the wrong order, or give one to a crystal that really has none."}, "notes": ["The moments are spins alone, and a site's is that within a sphere whose radius is about 0.4 of its atom's shortest bond.", "A label such as O1 counts that element's sites, in the structure's order.", "The values with spin–orbit coupling rest on a further run, with no atom moved and the spins started along c. All the others leave it out. A small change in an actinide's spin doesn't show that the coupling matters little.", "The moments on plutonium are the spins alone, without the orbital moment, which opposes the spin and is usually as large or larger. The real moments on plutonium, and their order, may be quite different, or they may vanish."], "caution": "Some of these results are doubtful; see the notes after them.", "values": {"magnetic_order": "ferromagnetic", "kind_of_order_is_decided_in_this_method": false, "net_moment_μB_per_formula_unit": 4.0, "magnetisation_T": 0.35, "site_moments_μB": {"Pu": 3.48, "O1": -0.1}, "with_spin_orbit": {"sizes_of_spin_moments_μB": {"Pu": 3.32}, "net_spin_moment_μB_per_formula_unit": 3.85}, "without_it_on_the_same_k_points": {"sizes_of_spin_moments_μB": {"Pu": 3.48}, "net_spin_moment_μB_per_formula_unit": 4.0}, "list_of_orders": [{"order": "parallel spins", "energy_meV_per_magnetic_atom": 0}, {"order": "spins opposed in none of the Pu–Pu pairs at 3.98 Å and half at 6.26 Å", "energy_meV_per_magnetic_atom": 0.2}, {"order": "spins opposed in none of the Pu–Pu pairs at 3.98 Å and all at 6.26 Å", "energy_meV_per_magnetic_atom": 0.4}, {"order": "spins opposed in half of the Pu–Pu pairs at 3.98 Å and 1/4 at 6.26 Å", "energy_meV_per_magnetic_atom": 6.9}, {"order": "spins opposed in all of the Pu–Pu pairs at 3.98 Å and all at 6.26 Å", "energy_meV_per_magnetic_atom": 12.1}]}, "structure": {"cell": {"a": 7.509, "b": 10.021, "c": 7.969, "beta": 116.46}, "sites": [["Tl", "4e", 0, 0.3296, 0.25], ["Pu", "4a", 0, 0, 0], ["As", "4e", 0, 0.6888, 0.25], ["O", "4e", 0, 0.0664, 0.25], ["O", "8f", 0.0849, 0.2129, 0.6267], ["O", "8f", 0.1843, 0.411, 0.8983]], "relaxed_in": "r²SCAN+U (U = 1 eV on Pu)", "starting_structure": "a calculated one from the Alexandria database"}, "ground_state": {"method": "r²SCAN+U", "program": "dft", "energy_above_hull_meV_per_atom": 38}, "notes_on_the_results": {"notes": ["By their coarse meshes of k-points, the list's energies can be several meV off.", "The magnetic order is undecided, since the lowest states are too close to rank with confidence. One of them has opposed spins and no net moment, and the values are for another. The pairs that O bridges at over 140° are Pu–O–Pu at 3.98 Å (143°).", "This is the lowest state found from nine collinear starts. The list's distances and energies, per Pu, are from rougher runs with fewer k-points, on the structure relaxed from parallel spins. With the full k-points, and relaxed only where that promised a gain, the best other state lies 0.2 meV per Pu higher. The list leaves out further states, from +7.1 up.", "The electrons with a U may settle in several states, and this is the lowest that a search found in this cell."]}}